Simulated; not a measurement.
{"material": "amorphous Al₄₇Hf₃₅Si₁₈ oxide", "nominal_atomic_percent": {"Al": 17.0, "Hf": 12.66, "O": 63.83, "Si": 6.51}, "how_its_cells_were_made": "The learned potential PET-MAD-S 1.6 cooled 6 melts of about 99 atoms (starting temperature 4000 to 4400 K) at 89 to 98 K/ps, with its pressure corrected to DFT's, to 45% of their starting temperature, and then to 300 K in a few ps. VASP, in r²SCAN+rVV10 without spin, then relaxed each glass's atoms and volume at 0 K. Springs kept the hot anions from pairing. So fast a quench leaves more disorder than a real glass has, and the composition may really crystallise or unmix.", "cell": "Number 2 of 6. One cell's values scatter about the glass's.", "atoms_in_the_cell": {"Al": 16, "Hf": 12, "O": 62, "Si": 7}, "structure": {"method": "A learned potential's quench, last relaxed in r²SCAN+rVV10 by our DFT code.", "cubic_cell_side_angstrom": 10.553, "positions_angstrom": {"Al": [[7.01, 0.18, 6.5], [9.21, 3.37, 9.31], [6.62, 5.59, 1.48], [0.75, 7.73, 7.8], [7.65, 3.49, 2.84], [4.91, 3.56, 4.72], [6.32, 3.6, 7.32], [2.59, 4.75, 2.61], [6.09, 1.42, 3.59], [4.45, 8.28, 10.05], [3.76, 6.45, 4.38], [4.3, 0.11, 1.44], [4.51, 9.23, 7.54], [8.69, 0.57, 3.77], [2.73, 7.97, 1.75], [8.61, 8.05, 3.21]], "Hf": [[9.38, 10.48, 9.21], [1.15, 2.08, 1.2], [8.06, 5.88, 8.08], [10.49, 9.04, 1.5], [5.62, 9.03, 4.35], [4.09, 1.52, 6.69], [6.38, 1.12, 9.3], [9.91, 5.19, 1.02], [2.1, 9.3, 4.9], [4.29, 3.32, 0.02], [1.81, 10.24, 9.83], [4.07, 5.74, 7.54]], "O": [[9.17, 5.27, 9.71], [4.49, 3.68, 6.63], [1.11, 8.4, 6.25], [1.44, 8.82, 2.93], [3.47, 6.9, 0.13], [3.29, 4.72, 9.31], [4.95, 0.35, 8.14], [3.7, 4.61, 4.0], [7.69, 7.61, 8.87], [10.25, 3.25, 0.43], [2.92, 6.47, 2.7], [1.57, 8.55, 0.47], [0.29, 1.63, 2.91], [0.78, 4.59, 2.77], [1.21, 5.65, 0.36], [0.23, 8.96, 8.93], [8.04, 6.11, 5.82], [9.85, 6.79, 7.28], [3.12, 6.32, 6.0], [5.51, 6.71, 4.97], [2.6, 0.53, 1.14], [2.34, 2.2, 7.18], [6.93, 8.21, 3.27], [0.54, 0.74, 8.38], [7.78, 1.69, 2.8], [3.51, 10.03, 6.28], [2.13, 2.01, 9.75], [7.97, 4.41, 1.33], [0.78, 3.13, 4.98], [8.01, 3.82, 8.0], [5.57, 2.95, 9.01], [2.78, 3.38, 1.5], [1.96, 6.64, 8.47], [6.78, 7.12, 0.69], [9.37, 7.97, 4.76], [6.49, 4.21, 5.41], [6.04, 9.33, 10.03], [9.05, 3.92, 3.81], [9.55, 7.17, 1.93], [3.36, 9.38, 9.09], [1.83, 0.69, 4.77], [9.18, 9.71, 2.88], [0.07, 5.64, 5.06], [8.37, 1.73, 9.66], [6.44, 1.81, 6.93], [7.13, 0.22, 4.71], [6.09, 5.4, 7.75], [4.73, 1.77, 4.83], [7.83, 10.39, 8.0], [5.9, 3.14, 3.19], [7.04, 5.56, 3.25], [5.17, 0.05, 2.96], [4.14, 8.93, 1.21], [5.23, 4.69, 0.92], [8.6, 9.2, 0.15], [0.08, 0.3, 0.44], [5.96, 9.28, 6.35], [0.14, 3.34, 8.34], [5.13, 1.36, 0.43], [4.69, 7.58, 8.27], [9.72, 0.96, 5.11], [3.75, 8.32, 4.17]], "Si": [[0.54, 1.59, 4.53], [6.77, 5.69, 4.83], [10.54, 4.29, 4.19], [2.38, 6.0, 9.89], [7.3, 8.29, 10.26], [9.61, 6.72, 5.67], [1.26, 2.23, 8.34]]}}, "density": {"method": "The volume that VASP's r²SCAN+rVV10 gave after the learned potential's quench.", "known_error": "It was 4% from the measured density (root mean square) in 45 oxide glasses and dense films.", "g_per_cm3": 5.32}, "thermal_conductivity": {"method": "Calculated by the harmonic theory of Allen and Feldman, in r²SCAN+rVV10 without spin, by our plane-wave PAW DFT code. That relaxed the cell's atoms again at its volume, to 0.003 eV/Å, and found its force constants by perturbation theory, at 500 eV and Γ. They were interpolated to 4×4×4 wavevectors, with the long-ranged forces of the Born charges. A mode's diffusivity sums its couplings to the others by the heat flux, and we gave that sum's delta function a Gaussian's standard deviation of 1.4 meV, which is four spacings of the lower half of the modes. The modes have Bose–Einstein statistics, and the structure is frozen at every temperature. Anharmonicity, the long free paths of sound waves, any electrons' heat and a film's interfaces are left out.", "known_error": "It usually reads low, and it failed its check on films. For about 55 bulk oxide glasses at room temperature, it gave a median 0.8 of the measured value, and 0.65 to 1.1 for eight in ten. About a quarter of those were measured as diffusivities, which we multiplied by our own heat capacities. For 19 oxide and nitride films the median was 0.8 too, but that range was 0.5 to 1.6, and it predicted the changes between one laboratory's films no better than assuming none. In–Zn and In–Ga–Zn oxides read 0.45 to 0.75, and no oxide of Hf or Zr could be checked. Other temperatures are nearly unchecked, and the cold values can be much lower still, as Si₃N₄'s was at 100 K.", "at_300_k_w_per_m_k": 0.811, "along_x_y_and_z_at_300_k_w_per_m_k": [0.814, 0.858, 0.761], "by_temperature_w_per_m_k": {"100 K": 0.362, "150 K": 0.521, "200 K": 0.646, "250 K": 0.741, "300 K": 0.811, "400 K": 0.903, "500 K": 0.957, "600 K": 0.99}}, "dielectric_response": {"method": "Perturbation theory in r²SCAN+rVV10 by our DFT code, on a shifted 2×2×2 mesh, with the ions' part from the harmonic modes at Γ. One soft mode can dominate that part in a cell.", "known_error": "These weren't themselves checked against measurements. In 356 oxide cells both constants were a median 2% above those of a method in VASP, whose static constant erred by about 25% against measured oxides. That one was 1.6 to 1.8 times too high for five of nine films with much La or Zr, and only 0.4 to 0.6 of the four highest measured constants, those of Nb₂O₅, SrTa₂O₆, LaLuO₃ and a bismuth borate.", "electronic_dielectric_constant": 3.19, "static_dielectric_constant": 11.2, "mean_born_charges_e": {"Al": 2.91, "Hf": 4.59, "O": -2.02, "Si": 3.34}}, "run_times": ["r²SCAN+rVV10 relaxation, perturbation theory with a field and Allen–Feldman sums in our DFT code (97 atoms): 475 s on 16 vCPUs (AMD EPYC)."]}